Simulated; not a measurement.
{"formula": "Zr2Ag2GeSiAs2", "space_group": "P-4m2", "property": "electric field gradients and quadrupole couplings", "method": {"name": "r²SCAN", "program": "dft", "known_error": "In our tests on 74 crystals, 83 quadrupole couplings of various elements lay typically 10% from the measured ones, and within 25% four times in five, though small ones can be far off."}, "notes": ["The gradients are for atoms at rest. Vzz is the tensor's principal value of largest size. A coupling is the size of eQVzz/h, for the isotope's tabulated quadrupole moment Q (Stone, IAEA, INDC(NDS)-0833, 2021). A site's number counts its element's sites in the structure's order."], "structure": {"cell": {"a": 3.764, "c": 10.287}, "sites": [["Zr", "2g", 0, 0.5, 0.2906], ["Ag", "1a", 0, 0, 0], ["Ag", "1b", 0.5, 0.5, 0], ["Ge", "1c", 0.5, 0.5, 0.5], ["Si", "1d", 0, 0, 0.5], ["As", "2g", 0, 0.5, 0.7966]], "relaxed_in": "r²SCAN", "starting_structure": "a calculated one from the Open Quantum Materials Database"}, "values": {"sites": {"Zr": {"Vzz_1e21_V_per_m2": 3.04, "asymmetry": 0.2, "isotope": "91Zr", "quadrupole_coupling_size_MHz": 12.9, "highest_NQR_line_MHz": 3.85}, "Ag1": {"Vzz_1e21_V_per_m2": 3.06, "asymmetry": 0.0}, "Ag2": {"Vzz_1e21_V_per_m2": 3.1, "asymmetry": 0.0}, "Ge": {"Vzz_1e21_V_per_m2": -13.8, "asymmetry": 0.0, "isotope": "73Ge", "quadrupole_coupling_size_MHz": 65.6, "highest_NQR_line_MHz": 10.9}, "Si": {"Vzz_1e21_V_per_m2": -5.8, "asymmetry": 0.0}, "As": {"Vzz_1e21_V_per_m2": 18.1, "asymmetry": 0.0, "Vzz_axis": "along c", "isotope": "75As", "quadrupole_coupling_size_MHz": 136, "highest_NQR_line_MHz": 68.1}}}, "ground_state": {"method": "r²SCAN", "program": "dft", "energy_above_hull_meV_per_atom": 104, "magnetic_order": "none"}, "notes_on_the_results": {"notes": ["By Löwdin's projections, As's p orbital along the axis of Vzz holds 1.23 electrons, and the two across it 1.36 each on average. These counts move charge from anions to cations, so they compare only between sites with like neighbours, and to about 0.03 electron. In our tests an imbalance of under 0.2 electron followed the gradient poorly.", "At Zr, Ag1, Ag2, Ge and Si, a coarser mesh of k-points may change the gradient by up to a quarter, or by 0.04 × 10²¹ V/m² where it is small."]}, "run_times": {"this_property": ["r²SCAN single point with electric field gradients (8 atoms, 2,704 k-points): 20 s on 16 vCPUs (AMD EPYC).", "r²SCAN single point with electric field gradients (8 atoms, 1,296 k-points): 54 s on 4 vCPUs (Intel Xeon).", "r²SCAN single point (8 atoms, 588 k-points): 21 s on 4 vCPUs (AMD EPYC).", "Together these used 10 vCPU-minutes."]}}